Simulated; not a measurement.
{"formula": "SrMgAg", "space_group": "P-62m", "property": "Bader charges", "method": {"name": "r²SCAN, with Bader's analysis of the density", "program": "our DFT code", "known_error": "In our tests on over 100 crystals, our DFT code's and VASP's mean charges of an element differed by 0.01 e in the median, and by about 0.3 e at most, in perchlorates, where our DFT code's match a calculation with all the electrons."}, "notes": ["Sites are numbered by element in the order of the structure's list, and are given only where an element's atoms differ by 0.05 e or more.", "A Bader charge is not an oxidation state: in a salt it's usually smaller, and in an alloy it also counts how the atoms share the space.", "Our own script averages the atoms' charges, and gives any maximum of the density on a bond between two like atoms of a non-metal or metalloid to those atoms.", "Electrons between the atoms, as in an electride, count as an atom's unless the density has a maximum there."], "caution": "The crystal's structure or ground state is in some doubt; see the notes after the results.", "values": {"mean_charges_e": {"Sr": 1.29, "Mg": 0.9, "Ag": -2.19}, "charges_of_unlike_sites_e": {"Ag1": -2.75, "Ag2": -1.9}, "mean_basin_volumes_Å3": {"Sr": 21.9, "Mg": 15.7, "Ag": 46.5}}, "structure": {"cell": {"a": 8.023, "c": 4.527}, "sites": [["Sr", "3f", 0.4136, 0, 0], ["Mg", "3g", 0.7667, 0, 0.5], ["Ag", "1a", 0, 0, 0], ["Ag", "2d", "1/3", "2/3", 0.5]], "relaxed_in": "r²SCAN", "starting_structure": "a calculated one from the Alexandria database"}, "ground_state": {"method": "r²SCAN", "program": "our DFT code", "energy_above_hull_meV_per_atom": 10, "magnetic_order": "none"}, "notes_on_the_results": {"notes": ["The remaining notes are on the crystal's structure and ground state.", "The crystal lies 10 meV per atom above another structure of this formula, one from OQMD in space group Pnma."]}, "run_times": {"this_property": ["Our DFT code, r²SCAN single point with Bader charges (9 atoms, 396 k-points): 33 s on 4 vCPUs (AMD EPYC)."]}}